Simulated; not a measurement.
{"material": "TaSi₂ on AlSb(001)", "family": "semiconductors under one contact", "design": {"semiconductor": "AlSb", "face": "(001)", "contact": "TaSi2"}, "name": "TaSi₂ on AlSb(001)", "semiconductor": "AlSb", "semiconductor_face": "(001)", "contact": "TaSi2", "contact_structure": "CrSi₂ type", "contact_space_group": "P6_222", "spin": "none, so any magnetic order is left out", "terminating_element": null, "segregated_element": null, "method": "Periodic cells of alternating semiconductor and contact, each with two interfaces and its own orientation of the contact, which takes the strain. The learned potential PET-MAD chose each cell's endings and arrangement. Our DFT code then relaxed all but the semiconductor's middle in r²SCAN (PAW, 480 eV). A barrier joins r²SCAN's Fermi level to the bulk's HSE06 band edges through the electrostatic potential in that middle, with spin–orbit coupling in the valence edge. It and the interface energy are means of the cell's two interfaces. The interface energy is against the bulk semiconductor and the strained contact, whose strain energy is the learned potential's, at the chemical potentials given, which are in the middle of any range that is left free, and against the pure element for any added atoms. That with no reservoir has each cell at the potentials that favour it least, of those that the two crystals allow. A relaxation has settled once its forces are under 0.12 eV/Å and the next step promises under 0.03 eV, or once they are under 0.35 eV/Å and two steps have gained under 0.03 eV.", "check_against_measurements": {"summary": "The calculated electron barriers were compared with 84 published values, for cleanly laid metals and a few silicides on 16 semiconductors, and their difference between two semiconductors under one contact was 0.42 eV off (root mean square), or 0.38 eV without two partly finished cases. Diamond, SiC, GaN and ZnO were then set aside, as their barriers had been 0.6 to 1.2 eV off in separate checks of changing the contact, and on the other eleven it was 0.30 eV off, against 0.58 eV for predicting none, with barriers that were 0.16 eV too low on average, and nearly 0.4 eV on ZnS, ZnTe and CdTe. The difference between two contacts on one III–V crystal was worse than predicting none, and so was that between two nitrides or other such compounds on Si or Ge. On Ge, counting a later comparison, six of the seven contacts that were calculated under 0.35 eV measure 0.49 to 0.60. The ordered alloys, InAs, GaSb, AlSb, AlP, BP, BAs, BeTe, CdSe, the polar faces of CdS, compound contacts on any of these but Si and Ge, hole barriers, interface energies and the effect of changing the face are unchecked.", "properties": {"electron barrier": {"bar": "missed, with an error in a change of 0.42 eV, against a bar of 0.40 and 1.50 for predicting no change, once two partly finished cases are counted", "least_change_taken_as_resolved": "0.45 eV"}}, "failed": {"a barrier's change between two contacts on one III–V crystal": "an error in a change of 0.22 eV, against a bar of 0.40 and 0.17 for predicting no change", "a barrier's change between two nitrides or other such compounds on Si or Ge": "an error in a change of 0.36 eV, against a bar of 0.40 and 0.26 for predicting no change"}}, "notes": ["every interface is clean and at 0 K; the search lets the outer 3 to 4 Å of each crystal mix, which for a reactive metal can take up most or all of the contact, as that may be only 11 Å thick", "the search is short and can miss the lowest arrangement, and the barriers have no image lowering or band bending", "the k-mesh is shifted to leave out the zone's centre, so states at a band's very edge aren't sampled; a negative barrier means that the Fermi level lies in the band, and its size is rough", "VASP supplied the band edges' small steps from the k-mesh to the true extrema, and the spin–orbit shift"], "electron_barrier_eV": 0.98, "hole_barrier_eV": 0.59, "hse06_band_gap_eV": 1.57, "interface_energy_J_per_m2": 1.8, "interface_energy_with_no_reservoir_J_per_m2": 1.93, "values_are": "means over the cells", "cells_without_a_result": 0, "barrier_standard_error_eV": 0.1, "barrier_standard_error_is": "from the 0.14 eV by which such a contact's cells usually scatter", "chemical_potentials_against_the_elements_eV": {"Al": -0.27, "Sb": -0.27, "Ta": -0.69, "Si": -0.35}, "cells": [{"contact_face": "(10-10)", "contact_strains_percent": [-3.0, -5.7], "area_angstrom2": 114.6, "formula": "Al48Sb48Si88Ta44", "electron_barrier_eV": 1.08, "hole_barrier_eV": 0.49, "interface_energy_J_per_m2": 1.79, "k_mesh": [4, 2, 1], "largest_force_eV_per_angstrom": 0.065, "relaxation_settled": true, "thickest_mixed_layer_angstrom": 0.0, "contact_atoms": 132, "contact_atoms_over_3.6_angstrom_from_the_semiconductors": 89, "structure_from_the_learned_potential": {"lattice_angstrom": [[4.37, 4.37, 0.0], [-13.11, 13.11, 0.0], [5.606, -5.613, 40.511]], "species": ["Si", "Si", "Si", "Si", "Si", "Si", "Si", "Si", "Si", "Si", "Si", "Si", "Ta", "Ta", "Ta", "Ta", "Ta", "Ta", "Ta", "Ta", "Si", "Si", "Si", "Si", "Si", "Si", "Si", "Si", "Si", "Si", "Si", "Al", "Al", "Al", "Al", "Al", "Al", "Sb", "Sb", "Sb", "Sb", "Sb", "Sb", "Al", "Al", "Al", "Al", "Al", "Al", "Sb", "Sb", "Sb", "Sb", "Sb", "Sb", "Al", "Al", "Al", "Al", "Al", "Al", "Sb", "Sb", "Sb", "Sb", "Sb", "Sb", "Al", "Al", "Al", "Al", "Al", "Al", "Sb", "Sb", "Sb", "Sb", "Sb", "Sb", "Al", "Al", "Al", "Al", "Al", "Al", "Sb", "Sb", "Sb", "Sb", "Sb", "Sb", "Al", "Al", "Al", "Al", "Al", "Al", "Sb", "Sb", "Sb", "Sb", "Sb", "Sb", "Al", "Al", "Al", "Al", "Al", "Al", "Sb", "Sb", "Sb", "Sb", "Sb", "Sb", "Al", "Al", "Al", "Al", "Sb", "Al", "Sb", "Al", "Sb", "Sb", "Sb", "Sb", "Si", "Si", "Si", "Si", "Si", "Ta", "Ta", "Ta", "Ta", "Ta", "Ta", "Ta", "Ta", "Si", "Si", "Si", "Si", "Si", "Si", "Si", "Si", "Si", "Si", "Si", "Si", "Ta", "Ta", "Ta", "Ta", "Si", "Si", "Si", "Si", "Si", "Si", "Si", "Si", "Si", "Si", "Si", "Si", "Ta", "Ta", "Ta", "Ta", "Ta", "Ta", "Ta", "Ta", "Si", "Si", "Si", "Si", "Si", "Si", "Si", "Si", "Si", "Si", "Si", "Si", "Ta", "Ta", "Ta", "Ta", "Si", "Si", "Si", "Si", "Si", "Si", "Si", "Si", "Si", "Si", "Si", "Si", "Ta", "Ta", "Ta", "Ta", "Ta", "Ta", "Ta", "Ta", "Si", "Si", "Si", "Si", "Si", "Si", "Si", "Si", "Si", "Si", "Si", "Si", "Ta", "Ta", "Ta", "Ta"], "cartesian_positions_angstrom": [[-4.437, 6.059, -15.858], [-7.702, 9.323, -15.889], [-10.956, 12.585, -15.869], [0.011, 7.394, -15.846], [-3.294, 10.67, -15.853], [3.303, 4.14, -15.86], [-1.127, 2.772, -15.822], [-6.546, 13.965, -15.841], [-2.217, 6.733, -15.166], [-8.735, 13.279, -15.177], [1.104, 3.448, -15.071], [-5.517, 9.996, -15.086], [-9.379, 10.95, -14.484], [-8.137, 15.63, -14.475], [-2.901, 4.416, -14.415], [-1.536, 9.051, -14.418], [-4.849, 12.348, -14.436], [-6.175, 7.636, -14.407], [0.469, 1.084, -14.378], [1.735, 5.817, -14.374], [-3.872, 8.389, -13.725], [-7.2, 11.775, -13.74], [-0.567, 5.057, -13.704], [-10.24, 14.678, -13.651], [3.043, 3.94, -13.174], [-7.538, 9.486, -13.114], [-0.822, 2.824, -12.889], [-3.628, 10.605, -12.872], [-0.159, 7.266, -12.837], [-4.272, 6.193, -12.838], [-10.841, 12.445, -12.869], [-6.64, 14.018, -12.725], [1.39, 2.37, -11.682], [-5.874, 10.806, -11.631], [-2.176, 6.555, -11.54], [1.717, 6.717, -11.33], [-6.158, 6.47, -11.272], [-10.996, 13.242, -10.308], [-6.504, 13.039, -10.2], [2.054, 4.43, -10.041], [-6.417, 8.736, -9.946], [-2.182, 8.65, -9.869], [-2.203, 4.488, -9.862], [-8.76, 13.111, -8.71], [-8.765, 17.399, -8.628], [-8.721, 8.819, -8.57], [-0.029, 4.33, -8.376], [-0.011, 8.748, -8.385], [-4.326, 8.781, -8.339], [-8.755, 10.992, -7.021], [-8.738, 15.245, -7.039], [-4.377, 6.565, -6.884], [-4.367, 11.032, -6.946], [0.005, 2.076, -6.977], [0.014, 6.54, -6.9], [-2.185, 10.925, -5.408], [-6.555, 10.925, -5.408], [2.185, 6.555, -5.408], [-2.185, 6.555, -5.408], [-6.555, 15.295, -5.408], [2.185, 2.185, -5.408], [-6.555, 8.74, -3.863], [-6.555, 13.11, -3.863], [-2.185, 4.37, -3.863], [-2.185, 8.74, -3.863], [-10.925, 13.11, -3.863], [2.185, 4.37, -3.863], [0.0, 8.74, -2.318], [-4.37, 8.74, -2.318], [-8.74, 17.48, -2.318], [0.0, 4.37, -2.318], [-4.37, 13.11, -2.318], [-8.74, 13.11, -2.318], [-4.37, 6.555, -0.772], [-4.37, 10.925, -0.772], [0.0, 2.185, -0.772], [0.0, 6.555, -0.772], [-8.74, 10.925, -0.772], [-8.74, 15.295, -0.772], [2.185, 6.555, 0.772], [-2.185, 6.555, 0.772], [-6.555, 15.295, 0.772], [2.185, 2.185, 0.772], [-2.185, 10.925, 0.772], [-6.555, 10.925, 0.772], [-2.185, 4.37, 2.318], [-2.185, 8.74, 2.318], [-10.925, 13.11, 2.318], [2.185, 4.37, 2.318], [-6.555, 8.74, 2.318], [-6.555, 13.11, 2.318], [-8.74, 17.48, 3.863], [0.0, 4.37, 3.863], [-4.37, 13.11, 3.863], [-8.74, 13.11, 3.863], [0.0, 8.74, 3.863], [-4.37, 8.74, 3.863], [0.0, 2.185, 5.408], [0.0, 6.555, 5.408], [-8.74, 10.925, 5.408], [-8.74, 15.295, 5.408], [-4.37, 6.555, 5.408], [-4.37, 10.925, 5.408], [-6.547, 15.188, 6.986], [2.178, 2.275, 6.807], [-2.185, 10.953, 7.087], [-6.532, 10.814, 7.17], [2.186, 6.568, 6.85], [-2.193, 6.63, 6.887], [-11.077, 13.2, 8.198], [-2.108, 4.384, 8.31], [2.159, 4.405, 8.363], [-2.36, 8.677, 8.54], [-6.305, 8.659, 8.789], [-6.456, 13.11, 8.797], [-8.943, 13.446, 9.666], [0.044, 8.466, 9.668], [-0.042, 0.262, 9.822], [0.006, 4.37, 9.863], [-9.018, 15.604, 11.317], [-7.079, 8.564, 11.442], [0.593, 6.455, 11.502], [-5.745, 13.246, 11.566], [-2.624, 9.752, 11.592], [-0.34, 2.3, 11.567], [-3.821, 5.83, 11.621], [-10.202, 12.077, 11.65], [-6.436, 10.916, 12.038], [-4.816, 9.229, 12.769], [1.943, 2.756, 12.727], [-1.574, 6.025, 12.83], [-8.01, 12.627, 12.887], [-4.158, 11.575, 13.493], [-8.695, 10.293, 13.496], [-2.221, 3.703, 13.473], [-0.857, 8.335, 13.496], [-7.347, 14.896, 13.508], [-11.985, 13.57, 13.5], [-5.521, 7.009, 13.525], [2.425, 5.102, 13.513], [0.11, 4.386, 14.226], [-3.185, 7.671, 14.261], [-9.677, 14.216, 14.292], [-6.424, 10.937, 14.446], [-9.032, 16.473, 14.866], [-7.103, 8.677, 14.9], [-5.755, 13.202, 14.901], [-2.516, 9.885, 14.924], [-3.844, 5.439, 14.92], [0.777, 6.612, 14.921], [-10.348, 11.996, 14.943], [-0.53, 2.159, 14.927], [1.779, 2.756, 15.574], [-1.531, 6.022, 15.6], [-4.806, 9.298, 15.64], [-8.051, 12.585, 15.652], [-5.418, 6.978, 16.254], [-8.665, 10.262, 16.253], [-11.946, 13.548, 16.229], [-2.131, 3.712, 16.229], [-4.193, 11.622, 16.253], [-7.453, 14.913, 16.25], [2.371, 5.073, 16.229], [-0.92, 8.341, 16.24], [-6.428, 10.944, 16.99], [-9.703, 14.235, 16.904], [0.123, 4.387, 16.873], [-3.16, 7.659, 16.902], [-7.082, 8.649, 17.698], [-10.348, 11.945, 17.702], [-0.518, 2.105, 17.681], [-3.807, 5.374, 17.69], [-5.781, 13.239, 17.701], [-9.059, 16.516, 17.684], [0.766, 6.67, 17.679], [-2.518, 9.942, 17.706], [-4.798, 9.297, 18.479], [-8.068, 12.592, 18.481], [1.765, 2.752, 18.453], [-1.52, 6.021, 18.453], [-4.123, 11.549, 19.139], [-7.396, 14.838, 19.136], [2.433, 4.997, 19.117], [-0.848, 8.266, 19.123], [-8.743, 10.34, 19.142], [-12.016, 13.615, 19.123], [-2.187, 3.773, 19.115], [-5.469, 7.051, 19.132], [-6.433, 10.947, 19.805], [-9.709, 14.224, 19.792], [0.122, 4.385, 19.781], [-3.158, 7.663, 19.792], [-7.037, 8.636, 20.462], [-10.314, 11.917, 20.467], [-0.481, 2.077, 20.45], [-3.761, 5.351, 20.444], [-5.827, 13.259, 20.467], [-9.104, 16.536, 20.45], [0.726, 6.696, 20.443], [-2.553, 9.975, 20.458], [-8.069, 12.589, 21.138], [1.763, 2.748, 21.12], [-1.515, 6.024, 21.114], [-4.794, 9.309, 21.136], [-8.712, 10.298, 21.898], [-11.991, 13.568, 21.886], [-2.157, 3.734, 21.865], [-5.436, 7.017, 21.878], [-7.426, 14.876, 21.895], [2.404, 5.034, 21.877], [-0.876, 8.31, 21.871], [-4.15, 11.596, 21.895], [-6.429, 10.949, 22.713], [-9.709, 14.218, 22.704], [0.12, 4.381, 22.684], [-3.158, 7.665, 22.68], [-5.758, 13.204, 23.357], [-9.045, 16.475, 23.343], [0.792, 6.639, 23.316], [-2.488, 9.918, 23.321], [-10.378, 11.966, 23.356], [-0.557, 2.127, 23.338], [-3.82, 5.406, 23.31], [-7.094, 8.694, 23.339], [-8.066, 12.576, 23.998], [1.751, 2.75, 23.97], [-1.509, 6.032, 23.953], [-4.796, 9.303, 24.003]]}, "structure_relaxed_in_r2scan": {"lattice_angstrom": [[4.37, 4.37, 0.0], [-13.11, 13.11, 0.0], [5.6, -5.599, 40.632]], "species": ["Si", "Si", "Si", "Si", "Si", "Si", "Si", "Si", "Si", "Si", "Si", "Si", "Ta", "Ta", "Ta", "Ta", "Ta", "Ta", "Ta", "Ta", "Si", "Si", "Si", "Si", "Si", "Si", "Si", "Si", "Si", "Si", "Si", "Al", "Al", "Al", "Al", "Al", "Al", "Sb", "Sb", "Sb", "Sb", "Sb", "Sb", "Al", "Al", "Al", "Al", "Al", "Al", "Sb", "Sb", "Sb", "Sb", "Sb", "Sb", "Al", "Al", "Al", "Al", "Al", "Al", "Sb", "Sb", "Sb", "Sb", "Sb", "Sb", "Al", "Al", "Al", "Al", "Al", "Al", "Sb", "Sb", "Sb", "Sb", "Sb", "Sb", "Al", "Al", "Al", "Al", "Al", "Al", "Sb", "Sb", "Sb", "Sb", "Sb", "Sb", "Al", "Al", "Al", "Al", "Al", "Al", "Sb", "Sb", "Sb", "Sb", "Sb", "Sb", "Al", "Al", "Al", "Al", "Al", "Al", "Sb", "Sb", "Sb", "Sb", "Sb", "Sb", "Al", "Al", "Al", "Al", "Sb", "Al", "Sb", "Al", "Sb", "Sb", "Sb", "Sb", "Si", "Si", "Si", "Si", "Si", "Ta", "Ta", "Ta", "Ta", "Ta", "Ta", "Ta", "Ta", "Si", "Si", "Si", "Si", "Si", "Si", "Si", "Si", "Si", "Si", "Si", "Si", "Ta", "Ta", "Ta", "Ta", "Si", "Si", "Si", "Si", "Si", "Si", "Si", "Si", "Si", "Si", "Si", "Si", "Ta", "Ta", "Ta", "Ta", "Ta", "Ta", "Ta", "Ta", "Si", "Si", "Si", "Si", "Si", "Si", "Si", "Si", "Si", "Si", "Si", "Si", "Ta", "Ta", "Ta", "Ta", "Si", "Si", "Si", "Si", "Si", "Si", "Si", "Si", "Si", "Si", "Si", "Si", "Ta", "Ta", "Ta", "Ta", "Ta", "Ta", "Ta", "Ta", "Si", "Si", "Si", "Si", "Si", "Si", "Si", "Si", "Si", "Si", "Si", "Si", "Ta", "Ta", "Ta", "Ta"], "cartesian_positions_angstrom": [[-4.431, 6.025, -15.917], [-7.675, 9.305, -15.964], [-10.916, 12.56, -15.929], [-0.008, 7.393, -15.915], [-3.305, 10.672, -15.918], [3.271, 4.132, -15.927], [-1.126, 2.738, -15.896], [-6.56, 13.965, -15.909], [-2.221, 6.712, -15.2], [-8.721, 13.266, -15.194], [1.078, 3.43, -15.154], [-5.516, 9.986, -15.156], [-9.36, 10.929, -14.537], [-8.129, 15.642, -14.509], [-2.915, 4.377, -14.459], [-1.516, 9.041, -14.447], [-4.839, 12.356, -14.541], [-6.215, 7.631, -14.431], [0.464, 1.04, -14.482], [1.758, 5.793, -14.416], [-3.871, 8.374, -13.785], [-7.136, 11.704, -13.747], [-0.586, 5.045, -13.76], [-10.286, 14.726, -13.662], [3.054, 3.954, -13.157], [-7.557, 9.479, -13.104], [-0.762, 2.79, -12.932], [-3.703, 10.605, -12.909], [-0.204, 7.236, -12.882], [-4.228, 6.179, -12.894], [-10.782, 12.46, -12.926], [-6.732, 13.996, -12.746], [1.393, 2.485, -11.642], [-5.882, 10.692, -11.552], [-2.201, 6.606, -11.508], [1.732, 6.769, -11.402], [-6.168, 6.465, -11.378], [-11.0, 13.28, -10.349], [-6.491, 13.014, -10.232], [2.068, 4.508, -9.996], [-6.416, 8.667, -9.889], [-2.176, 8.7, -9.851], [-2.208, 4.5, -9.856], [-8.753, 13.118, -8.726], [-8.736, 17.425, -8.616], [-8.738, 8.803, -8.559], [-0.034, 4.34, -8.365], [-0.005, 8.755, -8.363], [-4.318, 8.776, -8.309], [-8.755, 10.993, -7.022], [-8.739, 15.252, -7.037], [-4.368, 6.564, -6.862], [-4.374, 11.027, -6.927], [0.009, 2.092, -6.962], [0.006, 6.547, -6.888], [-2.185, 10.925, -5.408], [-6.555, 10.925, -5.408], [2.185, 6.555, -5.408], [-2.185, 6.555, -5.408], [-6.555, 15.295, -5.408], [2.185, 2.185, -5.408], [-6.555, 8.74, -3.863], [-6.555, 13.11, -3.863], [-2.185, 4.37, -3.863], [-2.185, 8.74, -3.863], [-10.925, 13.11, -3.863], [2.185, 4.37, -3.863], [0.0, 8.74, -2.318], [-4.37, 8.74, -2.318], [-8.74, 17.48, -2.318], [0.0, 4.37, -2.318], [-4.37, 13.11, -2.318], [-8.74, 13.11, -2.318], [-4.37, 6.555, -0.772], [-4.37, 10.925, -0.772], [0.0, 2.185, -0.772], [0.0, 6.555, -0.772], [-8.74, 10.925, -0.772], [-8.74, 15.295, -0.772], [2.185, 6.555, 0.772], [-2.185, 6.555, 0.772], [-6.555, 15.295, 0.772], [2.185, 2.185, 0.772], [-2.185, 10.925, 0.772], [-6.555, 10.925, 0.772], [-2.185, 4.37, 2.318], [-2.185, 8.74, 2.318], [-10.925, 13.11, 2.318], [2.185, 4.37, 2.318], [-6.555, 8.74, 2.318], [-6.555, 13.11, 2.318], [-8.74, 17.48, 3.863], [0.0, 4.37, 3.863], [-4.37, 13.11, 3.863], [-8.74, 13.11, 3.863], [0.0, 8.74, 3.863], [-4.37, 8.74, 3.863], [0.0, 2.185, 5.408], [0.0, 6.555, 5.408], [-8.74, 10.925, 5.408], [-8.74, 15.295, 5.408], [-4.37, 6.555, 5.408], [-4.37, 10.925, 5.408], [-6.548, 15.184, 6.97], [2.178, 2.27, 6.815], [-2.178, 10.963, 7.055], [-6.528, 10.795, 7.146], [2.186, 6.58, 6.851], [-2.192, 6.63, 6.883], [-11.061, 13.184, 8.198], [-2.115, 4.386, 8.321], [2.156, 4.413, 8.363], [-2.331, 8.695, 8.5], [-6.16, 8.649, 8.763], [-6.452, 13.105, 8.765], [-8.924, 13.396, 9.67], [0.037, 8.457, 9.708], [-0.031, 0.244, 9.813], [0.005, 4.352, 9.875], [-9.003, 15.572, 11.297], [-7.039, 8.574, 11.401], [0.584, 6.417, 11.485], [-5.734, 13.216, 11.519], [-2.623, 9.753, 11.572], [-0.354, 2.28, 11.556], [-3.807, 5.906, 11.585], [-10.178, 12.095, 11.665], [-6.437, 10.915, 11.995], [-4.809, 9.229, 12.777], [1.942, 2.759, 12.715], [-1.578, 6.029, 12.866], [-7.976, 12.623, 12.898], [-4.168, 11.601, 13.487], [-8.699, 10.283, 13.504], [-2.245, 3.696, 13.457], [-0.84, 8.372, 13.466], [-7.322, 14.902, 13.499], [-12.008, 13.556, 13.477], [-5.544, 7.007, 13.519], [2.424, 5.114, 13.494], [0.093, 4.396, 14.237], [-3.185, 7.683, 14.251], [-9.669, 14.199, 14.265], [-6.425, 10.94, 14.449], [-9.012, 16.444, 14.857], [-7.12, 8.697, 14.909], [-5.75, 13.194, 14.916], [-2.498, 9.876, 14.934], [-3.868, 5.464, 14.926], [0.788, 6.609, 14.927], [-10.376, 12.008, 14.965], [-0.566, 2.191, 14.918], [1.776, 2.746, 15.541], [-1.536, 6.026, 15.614], [-4.81, 9.315, 15.642], [-8.06, 12.58, 15.643], [-5.415, 6.977, 16.232], [-8.664, 10.246, 16.234], [-11.961, 13.536, 16.201], [-2.14, 3.705, 16.2], [-4.203, 11.644, 16.234], [-7.47, 14.921, 16.228], [2.362, 5.075, 16.197], [-0.926, 8.355, 16.21], [-6.434, 10.949, 16.997], [-9.722, 14.234, 16.888], [0.118, 4.383, 16.871], [-3.163, 7.667, 16.901], [-7.092, 8.658, 17.722], [-10.363, 11.948, 17.714], [-0.529, 2.105, 17.689], [-3.817, 5.384, 17.694], [-5.785, 13.243, 17.726], [-9.068, 16.512, 17.687], [0.77, 6.664, 17.691], [-2.518, 9.949, 17.713], [-4.804, 9.308, 18.508], [-8.074, 12.591, 18.508], [1.761, 2.747, 18.495], [-1.524, 6.026, 18.474], [-4.114, 11.543, 19.18], [-7.396, 14.827, 19.166], [2.443, 4.986, 19.15], [-0.837, 8.261, 19.153], [-8.761, 10.356, 19.183], [-12.038, 13.622, 19.154], [-2.209, 3.792, 19.144], [-5.489, 7.071, 19.168], [-6.438, 10.95, 19.84], [-9.718, 14.22, 19.835], [0.119, 4.385, 19.803], [-3.16, 7.667, 19.812], [-7.032, 8.625, 20.484], [-10.312, 11.898, 20.489], [-0.478, 2.063, 20.472], [-3.758, 5.342, 20.461], [-5.845, 13.275, 20.49], [-9.121, 16.546, 20.47], [0.712, 6.71, 20.463], [-2.565, 9.99, 20.479], [-8.079, 12.585, 21.169], [1.754, 2.749, 21.145], [-1.523, 6.028, 21.12], [-4.795, 9.308, 21.142], [-8.724, 10.297, 21.959], [-12.0, 13.568, 21.934], [-2.161, 3.74, 21.904], [-5.443, 7.026, 21.928], [-7.439, 14.876, 21.942], [2.4, 5.034, 21.925], [-0.882, 8.312, 21.915], [-4.152, 11.595, 21.933], [-6.43, 10.943, 22.756], [-9.719, 14.219, 22.769], [0.117, 4.382, 22.741], [-3.164, 7.677, 22.753], [-5.754, 13.193, 23.434], [-9.04, 16.47, 23.43], [0.807, 6.633, 23.388], [-2.478, 9.923, 23.403], [-10.405, 11.974, 23.442], [-0.576, 2.135, 23.42], [-3.841, 5.417, 23.381], [-7.112, 8.702, 23.42], [-8.073, 12.573, 24.041], [1.744, 2.75, 24.027], [-1.521, 6.036, 23.994], [-4.794, 9.309, 24.065]]}}, {"contact_face": "(10-10)", "contact_strains_percent": [-3.0, -5.7], "area_angstrom2": 114.6, "formula": "Al50Sb49Si78Ta44", "electron_barrier_eV": 0.89, "hole_barrier_eV": 0.68, "interface_energy_J_per_m2": 1.81, "k_mesh": [4, 2, 1], "largest_force_eV_per_angstrom": 0.062, "relaxation_settled": true, "thickest_mixed_layer_angstrom": 0.0, "contact_atoms": 122, "contact_atoms_over_3.6_angstrom_from_the_semiconductors": 79, "structure_from_the_learned_potential": {"lattice_angstrom": [[-4.37, 4.37, 0.0], [-13.11, -13.11, 0.0], [3.973, 4.237, 39.248]], "species": ["Ta", "Ta", "Ta", "Ta", "Si", "Si", "Si", "Si", "Si", "Si", "Si", "Si", "Si", "Si", "Si", "Si", "Ta", "Ta", "Ta", "Ta", "Ta", "Ta", "Ta", "Ta", "Si", "Si", "Si", "Si", "Al", "Al", "Al", "Al", "Al", "Al", "Sb", "Sb", "Sb", "Sb", "Sb", "Sb", "Sb", "Al", "Al", "Al", "Al", "Al", "Al", "Sb", "Sb", "Sb", "Sb", "Sb", "Sb", "Al", "Al", "Al", "Al", "Al", "Al", "Sb", "Sb", "Sb", "Sb", "Sb", "Sb", "Al", "Al", "Al", "Al", "Al", "Al", "Sb", "Sb", "Sb", "Sb", "Sb", "Sb", "Al", "Al", "Al", "Al", "Al", "Al", "Sb", "Sb", "Sb", "Sb", "Sb", "Sb", "Al", "Al", "Al", "Al", "Al", "Al", "Sb", "Sb", "Sb", "Sb", "Sb", "Sb", "Al", "Al", "Al", "Al", "Al", "Al", "Sb", "Sb", "Sb", "Sb", "Sb", "Sb", "Al", "Al", "Al", "Al", "Al", "Al", "Sb", "Sb", "Sb", "Sb", "Al", "Sb", "Al", "Sb", "Si", "Si", "Ta", "Ta", "Ta", "Ta", "Ta", "Ta", "Ta", "Ta", "Si", "Si", "Si", "Si", "Si", "Si", "Si", "Si", "Si", "Si", "Si", "Si", "Ta", "Ta", "Ta", "Ta", "Si", "Si", "Si", "Si", "Si", "Si", "Si", "Si", "Si", "Si", "Si", "Si", "Ta", "Ta", "Ta", "Ta", "Ta", "Ta", "Ta", "Ta", "Si", "Si", "Si", "Si", "Si", "Si", "Si", "Si", "Si", "Si", "Si", "Si", "Ta", "Ta", "Ta", "Ta", "Si", "Si", "Si", "Si", "Si", "Si", "Si", "Si", "Si", "Si", "Si", "Si", "Ta", "Ta", "Ta", "Ta", "Ta", "Ta", "Ta", "Ta", "Si", "Si", "Si", "Si", "Si", "Si", "Si", "Si", "Si", "Si", "Si", "Si"], "cartesian_positions_angstrom": [[-11.476, -4.925, -15.575], [-14.732, -8.203, -15.586], [-8.2, -1.653, -15.48], [-4.894, 1.64, -15.49], [-12.411, -8.765, -14.908], [-9.427, -8.736, -14.902], [-9.171, -5.475, -14.838], [-12.663, -12.022, -14.852], [-5.878, -2.176, -14.799], [-2.842, -2.21, -14.801], [-6.147, -5.508, -14.778], [-2.577, 1.119, -14.792], [-13.106, -6.567, -14.216], [-6.545, -0.008, -13.935], [-9.849, -3.328, -13.933], [-16.355, -9.801, -13.952], [-7.872, -7.082, -13.509], [-13.967, -10.421, -13.522], [-4.156, -0.63, -13.449], [-4.567, -3.756, -13.445], [-11.057, -10.268, -13.474], [-10.785, -7.235, -13.467], [-7.454, -3.923, -13.401], [-1.271, -0.463, -13.411], [-11.561, -5.011, -12.774], [-14.654, -8.128, -12.787], [-8.251, -1.667, -12.708], [-4.838, 1.652, -12.718], [-12.578, -12.066, -11.871], [-9.257, -5.426, -11.869], [-5.944, -1.989, -11.726], [-2.77, -2.384, -11.726], [-6.181, -6.077, -11.652], [-2.542, 1.718, -11.65], [-9.368, -8.854, -11.471], [-12.475, -8.641, -11.478], [-2.37, -0.336, -9.967], [-6.364, -4.034, -9.961], [-6.557, -0.004, -10.0], [-10.379, -3.915, -9.931], [-15.844, -9.198, -9.923], [-12.745, -4.36, -8.762], [-13.476, -8.752, -8.767], [-4.475, 0.001, -8.418], [-8.632, 0.004, -8.41], [-0.317, -0.08, -8.291], [-8.425, -4.287, -8.294], [-13.109, -6.555, -7.173], [-8.712, -6.627, -7.036], [-8.723, -2.124, -6.844], [-4.369, -2.18, -6.907], [-4.388, 2.126, -6.845], [-13.138, -10.85, -7.036], [-10.925, -10.925, -5.408], [-10.925, -6.555, -5.408], [-6.555, -6.555, -5.408], [-6.555, -2.185, -5.408], [-2.185, -2.185, -5.408], [-15.295, -10.925, -5.408], [-10.925, -8.74, -3.863], [-10.925, -4.37, -3.863], [-6.555, -4.37, -3.863], [-6.555, 0.0, -3.863], [-2.185, 0.0, -3.863], [-15.295, -8.74, -3.863], [-13.11, -8.74, -2.318], [-8.74, -8.74, -2.318], [-8.74, -4.37, -2.318], [-4.37, -4.37, -2.318], [-4.37, 0.0, -2.318], [-13.11, -13.11, -2.318], [-13.11, -6.555, -0.772], [-8.74, -6.555, -0.772], [-8.74, -2.185, -0.772], [-4.37, -2.185, -0.772], [-4.37, 2.185, -0.772], [-13.11, -10.925, -0.772], [-15.295, -6.555, 0.772], [-10.925, -6.555, 0.772], [-6.555, -6.555, 0.772], [-6.555, -2.185, 0.772], [-2.185, -2.185, 0.772], [-15.295, -10.925, 0.772], [-10.925, -8.74, 2.318], [-10.925, -4.37, 2.318], [-6.555, -4.37, 2.318], [-6.555, 0.0, 2.318], [-2.185, 0.0, 2.318], [-15.295, -8.74, 2.318], [-13.11, -8.74, 3.863], [-13.11, -4.37, 3.863], [-8.74, -4.37, 3.863], [-4.37, -4.37, 3.863], [-4.37, 0.0, 3.863], [-13.11, -13.11, 3.863], [-13.11, -6.555, 5.408], [-8.74, -6.555, 5.408], [-8.74, -2.185, 5.408], [-4.37, -2.185, 5.408], [-4.37, 2.185, 5.408], [-13.11, -10.925, 5.408], [-10.919, -10.894, 7.04], [-10.934, -6.528, 7.057], [-6.557, -6.487, 6.927], [-6.54, -2.153, 6.861], [-2.208, -2.261, 6.876], [-15.283, -10.908, 6.952], [-2.389, -0.08, 8.321], [-6.562, -0.052, 8.419], [-6.569, -4.268, 8.417], [-15.1, -8.761, 8.573], [-10.807, -4.219, 8.556], [-10.881, -8.742, 8.723], [-4.44, 3.838, 9.471], [-8.765, -0.217, 9.927], [-8.545, -8.033, 10.151], [-4.476, -0.136, 10.04], [-8.59, -4.037, 10.241], [-12.666, -9.028, 10.862], [-13.569, -11.532, 11.032], [-3.722, -2.407, 11.269], [-6.8, -6.004, 11.342], [-10.447, -6.29, 11.376], [-15.598, -8.996, 11.483], [-4.403, 2.06, 11.579], [-10.06, -9.422, 11.727], [-7.607, -1.879, 11.798], [-13.974, -7.334, 12.407], [-10.75, -3.948, 12.601], [-8.44, -4.556, 13.137], [-5.299, -4.342, 13.207], [-8.651, -7.625, 13.186], [-11.894, -10.966, 13.23], [-2.124, -1.15, 13.265], [-2.033, 1.866, 13.288], [-11.754, -7.949, 13.276], [-5.24, -1.354, 13.338], [-12.404, -5.6, 13.888], [-15.74, -8.943, 14.069], [-5.876, 0.955, 14.092], [-9.08, -2.26, 14.083], [-13.469, -9.591, 14.555], [-13.576, -12.633, 14.595], [-3.643, 0.297, 14.618], [-6.983, -5.982, 14.6], [-6.846, -2.975, 14.636], [-10.176, -6.263, 14.619], [-10.226, -9.308, 14.627], [-3.719, -2.751, 14.678], [-14.048, -7.274, 15.295], [-10.754, -3.944, 15.312], [-7.485, -0.678, 15.431], [-4.229, 2.583, 15.453], [-2.183, -1.155, 15.999], [-5.437, -4.439, 15.988], [-8.694, -7.711, 15.954], [-11.997, -11.008, 15.963], [-14.998, -11.148, 15.993], [-5.159, -1.29, 16.019], [-8.448, -4.563, 15.962], [-11.725, -7.872, 15.965], [-5.854, 0.961, 16.676], [-9.132, -2.327, 16.658], [-12.401, -5.608, 16.588], [-15.674, -8.882, 16.659], [-3.77, -2.765, 17.466], [-7.054, -6.048, 17.412], [-10.309, -9.336, 17.421], [-13.594, -12.603, 17.455], [-3.565, 0.309, 17.469], [-6.845, -2.974, 17.435], [-10.123, -6.261, 17.41], [-13.387, -9.536, 17.43], [-4.208, 2.596, 18.231], [-7.485, -0.682, 18.209], [-10.774, -3.971, 18.174], [-14.039, -7.249, 18.196], [-2.083, -1.103, 18.894], [-5.366, -4.385, 18.866], [-8.647, -7.669, 18.847], [-11.913, -10.942, 18.867], [-5.244, -1.35, 18.888], [-8.529, -4.64, 18.85], [-11.793, -7.919, 18.86], [-1.959, 1.924, 18.893], [-5.847, 0.956, 19.558], [-9.131, -2.33, 19.514], [-12.409, -5.609, 19.521], [-15.68, -8.878, 19.55], [-3.792, -2.807, 20.201], [-7.073, -6.095, 20.168], [-10.346, -9.373, 20.196], [-0.508, 0.472, 20.219], [-3.534, 0.353, 20.221], [-6.821, -2.931, 20.185], [-10.1, -6.218, 20.177], [-13.368, -9.492, 20.202], [-7.49, -0.685, 20.86], [-10.771, -3.971, 20.839], [-14.042, -7.247, 20.875], [-4.205, 2.598, 20.898], [-5.408, -4.418, 21.601], [-8.686, -7.705, 21.6], [-11.96, -10.976, 21.642], [-2.125, -1.134, 21.649], [-5.206, -1.322, 21.622], [-8.485, -4.611, 21.593], [-11.757, -7.892, 21.631], [-15.031, -11.158, 21.652], [-5.842, 0.956, 22.452], [-9.129, -2.328, 22.402], [-12.411, -5.609, 22.435], [-15.679, -8.88, 22.491], [-3.742, -2.74, 23.067], [-7.018, -6.032, 23.029], [-10.299, -9.302, 23.099], [-13.581, -12.582, 23.117], [-6.87, -2.991, 23.038], [-10.142, -6.282, 23.055], [-13.408, -9.546, 23.114], [-3.583, 0.282, 23.117]]}, "structure_relaxed_in_r2scan": {"lattice_angstrom": [[-4.37, 4.37, 0.0], [-13.11, -13.11, 0.0], [3.97, 4.229, 39.343]], "species": ["Ta", "Ta", "Ta", "Ta", "Si", "Si", "Si", "Si", "Si", "Si", "Si", "Si", "Si", "Si", "Si", "Si", "Ta", "Ta", "Ta", "Ta", "Ta", "Ta", "Ta", "Ta", "Si", "Si", "Si", "Si", "Al", "Al", "Al", "Al", "Al", "Al", "Sb", "Sb", "Sb", "Sb", "Sb", "Sb", "Sb", "Al", "Al", "Al", "Al", "Al", "Al", "Sb", "Sb", "Sb", "Sb", "Sb", "Sb", "Al", "Al", "Al", "Al", "Al", "Al", "Sb", "Sb", "Sb", "Sb", "Sb", "Sb", "Al", "Al", "Al", "Al", "Al", "Al", "Sb", "Sb", "Sb", "Sb", "Sb", "Sb", "Al", "Al", "Al", "Al", "Al", "Al", "Sb", "Sb", "Sb", "Sb", "Sb", "Sb", "Al", "Al", "Al", "Al", "Al", "Al", "Sb", "Sb", "Sb", "Sb", "Sb", "Sb", "Al", "Al", "Al", "Al", "Al", "Al", "Sb", "Sb", "Sb", "Sb", "Sb", "Sb", "Al", "Al", "Al", "Al", "Al", "Al", "Sb", "Sb", "Sb", "Sb", "Al", "Sb", "Al", "Sb", "Si", "Si", "Ta", "Ta", "Ta", "Ta", "Ta", "Ta", "Ta", "Ta", "Si", "Si", "Si", "Si", "Si", "Si", "Si", "Si", "Si", "Si", "Si", "Si", "Ta", "Ta", "Ta", "Ta", "Si", "Si", "Si", "Si", "Si", "Si", "Si", "Si", "Si", "Si", "Si", "Si", "Ta", "Ta", "Ta", "Ta", "Ta", "Ta", "Ta", "Ta", "Si", "Si", "Si", "Si", "Si", "Si", "Si", "Si", "Si", "Si", "Si", "Si", "Ta", "Ta", "Ta", "Ta", "Si", "Si", "Si", "Si", "Si", "Si", "Si", "Si", "Si", "Si", "Si", "Si", "Ta", "Ta", "Ta", "Ta", "Ta", "Ta", "Ta", "Ta", "Si", "Si", "Si", "Si", "Si", "Si", "Si", "Si", "Si", "Si", "Si", "Si"], "cartesian_positions_angstrom": [[-11.479, -4.908, -15.571], [-14.731, -8.217, -15.585], [-8.2, -1.642, -15.487], [-4.892, 1.632, -15.494], [-12.387, -8.756, -14.922], [-9.455, -8.743, -14.917], [-9.159, -5.459, -14.835], [-12.678, -12.032, -14.85], [-5.873, -2.171, -14.806], [-2.846, -2.207, -14.808], [-6.164, -5.5, -14.786], [-2.559, 1.118, -14.802], [-13.106, -6.566, -14.224], [-6.546, -0.003, -13.932], [-9.837, -3.313, -13.948], [-16.37, -9.809, -13.965], [-7.869, -7.083, -13.516], [-13.971, -10.414, -13.529], [-4.173, -0.652, -13.439], [-4.548, -3.725, -13.436], [-11.056, -10.243, -13.454], [-10.787, -7.255, -13.447], [-7.467, -3.934, -13.372], [-1.256, -0.442, -13.381], [-11.54, -5.002, -12.765], [-14.671, -8.127, -12.777], [-8.268, -1.652, -12.688], [-4.826, 1.645, -12.695], [-12.59, -12.117, -11.86], [-9.246, -5.374, -11.856], [-5.988, -1.944, -11.726], [-2.733, -2.432, -11.729], [-6.176, -6.157, -11.619], [-2.553, 1.782, -11.627], [-9.336, -8.837, -11.458], [-12.509, -8.664, -11.463], [-2.349, -0.322, -10.021], [-6.382, -4.051, -10.017], [-6.55, -0.002, -9.96], [-10.408, -3.939, -9.897], [-15.806, -9.18, -9.898], [-12.774, -4.342, -8.754], [-13.443, -8.772, -8.755], [-4.439, -0.017, -8.43], [-8.662, 0.014, -8.43], [-0.313, -0.1, -8.302], [-8.42, -4.273, -8.3], [-13.11, -6.556, -7.164], [-8.712, -6.609, -7.022], [-8.722, -2.113, -6.842], [-4.369, -2.186, -6.896], [-4.387, 2.111, -6.842], [-13.138, -10.875, -7.022], [-10.925, -10.925, -5.408], [-10.925, -6.555, -5.408], [-6.555, -6.555, -5.408], [-6.555, -2.185, -5.408], [-2.185, -2.185, -5.408], [-15.295, -10.925, -5.408], [-10.925, -8.74, -3.863], [-10.925, -4.37, -3.863], [-6.555, -4.37, -3.863], [-6.555, 0.0, -3.863], [-2.185, 0.0, -3.863], [-15.295, -8.74, -3.863], [-13.11, -8.74, -2.318], [-8.74, -8.74, -2.318], [-8.74, -4.37, -2.318], [-4.37, -4.37, -2.318], [-4.37, 0.0, -2.318], [-13.11, -13.11, -2.318], [-13.11, -6.555, -0.772], [-8.74, -6.555, -0.772], [-8.74, -2.185, -0.772], [-4.37, -2.185, -0.772], [-4.37, 2.185, -0.772], [-13.11, -10.925, -0.772], [-15.295, -6.555, 0.772], [-10.925, -6.555, 0.772], [-6.555, -6.555, 0.772], [-6.555, -2.185, 0.772], [-2.185, -2.185, 0.772], [-15.295, -10.925, 0.772], [-10.925, -8.74, 2.318], [-10.925, -4.37, 2.318], [-6.555, -4.37, 2.318], [-6.555, 0.0, 2.318], [-2.185, 0.0, 2.318], [-15.295, -8.74, 2.318], [-13.11, -8.74, 3.863], [-13.11, -4.37, 3.863], [-8.74, -4.37, 3.863], [-4.37, -4.37, 3.863], [-4.37, 0.0, 3.863], [-13.11, -13.11, 3.863], [-13.11, -6.555, 5.408], [-8.74, -6.555, 5.408], [-8.74, -2.185, 5.408], [-4.37, -2.185, 5.408], [-4.37, 2.185, 5.408], [-13.11, -10.925, 5.408], [-10.924, -10.884, 7.025], [-10.926, -6.512, 7.036], [-6.554, -6.497, 6.922], [-6.536, -2.185, 6.853], [-2.206, -2.239, 6.846], [-15.278, -10.895, 6.93], [-2.359, -0.065, 8.285], [-6.554, -0.044, 8.334], [-6.58, -4.289, 8.432], [-15.117, -8.753, 8.53], [-10.806, -4.225, 8.544], [-10.877, -8.708, 8.696], [-4.442, 3.902, 9.5], [-8.705, -0.181, 9.862], [-8.502, -8.045, 10.196], [-4.459, -0.096, 9.944], [-8.616, -3.991, 10.253], [-12.648, -8.946, 10.822], [-13.556, -11.456, 11.038], [-3.793, -2.364, 11.231], [-6.842, -5.981, 11.352], [-10.519, -6.311, 11.394], [-15.582, -9.032, 11.481], [-4.458, 2.047, 11.56], [-10.078, -9.432, 11.748], [-7.632, -1.813, 11.747], [-13.982, -7.35, 12.403], [-10.751, -3.952, 12.656], [-8.425, -4.532, 13.179], [-5.304, -4.313, 13.256], [-8.683, -7.615, 13.185], [-11.914, -10.991, 13.254], [-2.139, -1.149, 13.256], [-2.042, 1.811, 13.3], [-11.741, -7.969, 13.308], [-5.258, -1.378, 13.345], [-12.397, -5.601, 13.957], [-15.738, -8.982, 14.096], [-5.895, 0.932, 14.16], [-9.095, -2.247, 14.122], [-13.492, -9.642, 14.601], [-13.548, -12.632, 14.625], [-3.672, 0.259, 14.644], [-6.978, -5.974, 14.64], [-6.878, -2.975, 14.672], [-10.183, -6.278, 14.671], [-10.215, -9.314, 14.669], [-3.707, -2.722, 14.729], [-14.045, -7.292, 15.301], [-10.768, -3.95, 15.373], [-7.504, -0.673, 15.512], [-4.231, 2.568, 15.499], [-2.193, -1.161, 16.02], [-5.476, -4.452, 16.01], [-8.725, -7.738, 15.974], [-12.007, -11.031, 15.975], [-14.985, -11.153, 16.008], [-5.16, -1.273, 16.049], [-8.44, -4.556, 15.974], [-11.715, -7.875, 15.983], [-5.858, 0.963, 16.731], [-9.153, -2.334, 16.707], [-12.409, -5.625, 16.631], [-15.667, -8.89, 16.692], [-3.778, -2.771, 17.513], [-7.072, -6.058, 17.461], [-10.322, -9.356, 17.453], [-13.592, -12.623, 17.498], [-3.562, 0.315, 17.514], [-6.858, -2.961, 17.48], [-10.121, -6.261, 17.453], [-13.384, -9.542, 17.473], [-4.213, 2.588, 18.318], [-7.501, -0.683, 18.298], [-10.78, -3.977, 18.241], [-14.041, -7.262, 18.28], [-2.08, -1.093, 18.969], [-5.377, -4.375, 18.942], [-8.642, -7.671, 18.913], [-11.904, -10.94, 18.938], [-5.265, -1.366, 18.959], [-8.548, -4.655, 18.921], [-11.799, -7.942, 18.925], [-1.966, 1.901, 18.961], [-5.86, 0.955, 19.632], [-9.142, -2.333, 19.585], [-12.404, -5.621, 19.587], [-15.684, -8.888, 19.617], [-3.823, -2.824, 20.265], [-7.101, -6.113, 20.222], [-10.358, -9.394, 20.239], [-0.523, 0.455, 20.278], [-3.527, 0.364, 20.275], [-6.819, -2.923, 20.251], [-10.082, -6.217, 20.23], [-13.351, -9.488, 20.248], [-7.504, -0.689, 20.921], [-10.774, -3.979, 20.891], [-14.041, -7.254, 20.923], [-4.213, 2.592, 20.954], [-5.42, -4.418, 21.692], [-8.692, -7.718, 21.685], [-11.952, -10.966, 21.723], [-2.122, -1.116, 21.735], [-5.217, -1.321, 21.711], [-8.49, -4.619, 21.684], [-11.76, -7.917, 21.708], [-15.039, -11.172, 21.73], [-5.854, 0.961, 22.539], [-9.137, -2.333, 22.483], [-12.412, -5.626, 22.515], [-15.684, -8.886, 22.57], [-3.742, -2.72, 23.181], [-7.021, -6.046, 23.141], [-10.281, -9.299, 23.212], [-13.566, -12.562, 23.232], [-6.885, -2.99, 23.148], [-10.154, -6.313, 23.166], [-13.429, -9.578, 23.225], [-3.613, 0.263, 23.227]]}}], "notes_on_the_results": {"notes": ["the search could add or remove atoms at the chemical potentials given, as if from a reservoir, and the interface energy includes what that gained; had the two crystals been their only source, with pure elements left over, the same cells would give 1.93 J/m², or less if those elements reacted in turn"]}, "run_times": ["structure search with the learned potential PET-MAD, 2 runs (221 to 228 atoms): 1,500 to 1,995 s each on 16 vCPUs (AMD EPYC).", "r²SCAN relaxation in our DFT code, 2 runs (221 to 228 atoms): 477 to 593 s each on 16 vCPUs (AMD EPYC).", "r²SCAN single point in our DFT code (228 atoms): 290 s on 60 vCPUs (AMD EPYC).", "r²SCAN single point in our DFT code (221 atoms): 130 s on 60 vCPUs (Intel Xeon)."]}